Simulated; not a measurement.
{"formula": "V7Ru5", "space_group": "Cmmm", "property": "Mössbauer parameters", "of": {"nucleus": "99Ru"}, "method": {"name": "r²SCAN", "program": "dft", "known_error": "In our tests its isomer shifts missed 11 measured ones by 0.06 mm/s on average, of a range of 1.9."}, "notes": ["The parameters are for atoms at rest. Velocities are for the γ ray of 89.4 keV. The coupling is eQVzz, for the excited level's tabulated quadrupole moment Q of +231 mb (Stone, IAEA, INDC(NDS)-0833, 2021). A site's number counts its element's sites in the structure's order.", "The hyperfine field rests on the calculated magnetic order, leaves out its orbital and dipolar parts, which can be as large, and isn't given as a value. In our tests on two oxides, with parallel spins, it was 0.9 and 2.9 times the measured one.", "The isomer shift is against Ru metal, from the density at the nucleus by a straight line that is fitted to the measured shifts of 11 sites. Four of those are complex ions, which we calculated in salts of our own choice. We haven't compared this nucleus's calculated couplings with measured ones.", "The gradients are those of the magnetic state, whose order, uneven filling of the orbitals or slight distortion can give a site a gradient or an asymmetry that the structure's symmetry forbids."], "caution": "The crystal's structure or ground state is in some doubt; see the notes after the results.", "structure": {"cell": {"a": 4.217, "b": 12.672, "c": 5.969}, "sites": [["V", "2a", 0, 0, 0], ["V", "4l", 0, 0.5, 0.2454], ["V", "8n", 0, 0.1631, 0.2463], ["Ru", "2d", 0, 0, 0.5], ["Ru", "4i", 0, 0.3321, 0], ["Ru", "4j", 0, 0.3321, 0.5]], "relaxed_in": "r²SCAN", "starting_structure": "a guess, made by putting other elements into another crystal's structure, and relaxing or resizing it with learned potentials"}, "values": {"sites": {"Ru1": {"isomer_shift_mm_per_s": 0.16, "quadrupole_coupling_mm_per_s": -0.45, "Vzz_1e21_V_per_m2": -5.81, "asymmetry": 0.05, "Vzz_axis": "along c", "contact_hyperfine_field_T": null}, "Ru2": {"isomer_shift_mm_per_s": 0.18, "quadrupole_coupling_mm_per_s": 0.21, "Vzz_1e21_V_per_m2": 2.68, "asymmetry": 0.13, "Vzz_axis": "along c", "contact_hyperfine_field_T": null}, "Ru3": {"isomer_shift_mm_per_s": 0.04, "quadrupole_coupling_mm_per_s": 0.09, "Vzz_1e21_V_per_m2": 1.11, "asymmetry": 0.04, "Vzz_axis": "along c", "contact_hyperfine_field_T": null}}, "mean_isomer_shift_mm_per_s": 0.12}, "ground_state": {"method": "r²SCAN", "program": "dft", "energy_above_hull_meV_per_atom": 5, "magnetic_order": "ferrimagnetic"}, "notes_on_the_results": {"notes": ["At Ru1 the calculation gives a contact hyperfine field of −2.4 T, counted as positive along the crystal's net spin moment.", "At Ru2 the calculation gives a contact hyperfine field of −2.5 T, counted as positive along the crystal's net spin moment.", "At Ru3 the calculation gives a contact hyperfine field of −4.3 T, counted as positive along the crystal's net spin moment.", "By Löwdin's projections, Ru1's d orbitals hold 7.33 electrons, and dxy + dx²−y² − (dxz + dyz)/2 − dz² is −0.02, with z along the axis of Vzz; Ru2's d orbitals hold 7.33 electrons, and dxy + dx²−y² − (dxz + dyz)/2 − dz² is +0.01, with z along the axis of Vzz; Ru3's d orbitals hold 7.37 electrons, and dxy + dx²−y² − (dxz + dyz)/2 − dz² is +0.02, with z along the axis of Vzz. These counts move charge from anions to cations, so they compare only between sites with like neighbours, and to about 0.03 electron. A positive imbalance makes Vzz more positive, but uneven p orbitals, which aren't counted, often outweigh it.", "The remaining notes are on the crystal's structure and ground state.", "DFT often gives a metal weak moments that the real one lacks, so this one's may not be real."]}, "run_times": {"this_property": ["r²SCAN single point with electric field gradients, 2 runs (12 atoms, spin-polarised): 30 s (540 k-points) and 81 s (1,200 k-points) on 16 vCPUs (AMD EPYC).", "r²SCAN single point (12 atoms, 540 k-points, spin-polarised): 47 s on 16 vCPUs (AMD EPYC).", "Together these used 42 vCPU-minutes."]}}